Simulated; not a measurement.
{"formula": "Ra2SrSe3", "space_group": "P-3m1", "property": "point defect", "of": {"defect": "N on Se's site", "site": ["Se", "1b", 0, 0, 0.5]}, "method": {"name": "HSE06 supercell at one k-point, with the atoms held where r²SCAN+rVV10 left them after a search in PBEsol, and corrected for its size", "program": "VASP 6.6.1, with our DFT code for the band gap and the permittivities, and pydefect 0.10.1 for the correction", "known_error": "Only two deep acceptors' levels were checked, which were 0.06 and 0.13 eV deeper than measured."}, "notes": ["Charges from +3 to −1 were calculated, in a supercell of 54 atoms whose images lie 14.0 Å apart. There, at one mean-value k-point, away from Γ, VASP relaxed 20 defect structures with PBEsol, and then, with r²SCAN+rVV10, the best at each charge that the defect held. A relaxation stops, often at its first step in the second functional, once it is predicted to gain under 4 meV more in the first or 8 meV in the second, and that gain is counted. One that runs out of steps may have up to 50 meV left. The size correction (after Kumagai and Oba) uses a static permittivity of 11.4 to 11.6 by axis. Of two sites it is on the one that is lowest at a charge of −1, by 0.01 eV in PBEsol. Its other charges were started only there, and on another site its levels may differ.", "The remaining notes are on the crystal's structure and ground state.", "Nearly all the compounds of Ra from which the hull is built are copies of like elements' compounds, so a missing competing phase is likelier than usual.", "The gap in r²SCAN+rVV10 is typically 20 to 30% too narrow, by our tests.", "With spin–orbit coupling a gap in r²SCAN+rVV10 is usually too narrow, so it needn't be nearer the real one than the gap without."], "caution": "Some of these results are doubtful; see the notes after them.", "structure": {"cell": {"a": 4.67, "c": 11.512}, "sites": [["Ra", "2d", "1/3", "2/3", 0.3243], ["Sr", "1a", 0, 0, 0], ["Se", "1b", 0, 0, 0.5], ["Se", "2d", "1/3", "2/3", 0.8514]], "relaxed_in": "r²SCAN+rVV10", "starting_structure": "a guess, made by putting other elements into another crystal's structure, with its cell estimated from like compounds, by learned potentials and a fit to DFT's volumes"}, "values": {"host_band_gap_eV": 2.96, "stable_charges": null, "transition_levels": [{"charges": "+2/0", "above_valence_band_eV": null, "below_conduction_band_eV": null}, {"charges": "0/-1", "above_valence_band_eV": 1.95, "below_conduction_band_eV": 1.01}]}, "ground_state": {"method": "r²SCAN+rVV10", "program": "our DFT code", "energy_above_hull_meV_per_atom": 22, "magnetic_order": "none"}, "notes_on_the_results": {"notes": ["VASP then ran HSE06 on five of the defect's structures and on the perfect cell, with the atoms held. Those are the states that were stable in r²SCAN or might become so, and the hybrid hasn't tested any other charge. The valence-band top is the perfect cell's highest level, moved by r²SCAN's step from its k-point to the true top, and the gap of 3.0 eV is HSE06's by our DFT code. These values leave out spin–orbit coupling, which narrows the ground state's gap by 0.14 eV.", "The study in r²SCAN has these doubts. The closed shell at a charge of +1 came out unstable beside a stable open one, from whose structure it wasn't started. So a lower form or spin of it may have been missed, and its energy and levels aren't settled. The hybrid ran only on its structures, so a level beside a charge of +1 isn't settled here either.", "As the Fermi level rises through the gap, the defect's charge seems to go from +2 to 0, then −1. (+2/0) isn't settled, and came out 0.88 eV above the valence-band top and 2.07 eV below the conduction-band bottom. It takes more than one electron at once (negative U), and there the charge +1 lies 0.23 eV higher. (0/−1) lies 1.95 eV above the valence-band top and 1.01 eV below the conduction-band bottom.", "Counting from the valence-band top, the study from r²SCAN+rVV10's energies, in the same gap, has (+2/0) at 0.71 eV; (0/−1) at 1.86 eV. Not all of that study's levels are settled.", "At a charge of −1, it has 6 Ra at 2.99 to 3.05 Å, where Se had 6 Ra at 3.37 Å. At a charge of 0, with one unpaired electron and 93% of the atoms' spin on one N, it has 6 Ra at 3.14 to 3.21 Å, where Se had 6 Ra at 3.37 Å. At a charge of +2, with one unpaired electron and 76% of the atoms' spin on one N, it has 1 Se at 1.84 Å and 2 Ra at 2.72 to 2.80 Å, where Se had 6 Ra at 3.37 Å (of which 4 Ra are now 4.09 to 6.18 Å away), and lies 3.2 Å off the site.", "At a charge of +3, HSE06 leaves a force of 1.1 eV/Å, net of any in the perfect cell, on an atom of a localised state that misses being stable by 0.49 eV, so that state might gain up to some tenths of an eV by relaxing.", "At a charge of +2 it has moved so far that it is really an interstitial beside a vacancy. Only the nearest neighbours are listed, so longer bonds may be left out.", "HSE06 often makes so wide a gap too narrow, by a few tenths of an eV or, in the widest, by over 2 eV, so levels may lie further from one edge or both than is given, and one just inside the true gap may be missed."]}, "run_times": {"this_property": ["Our DFT code, r²SCAN single point, 2 runs (6 atoms): 9 s (50 k-points) and 15 s (243 k-points) on 4 vCPUs (Intel Xeon).", "Our DFT code, r²SCAN single point with band energies, 3 runs (6 atoms): from 8 s (72 k-points, bands at 4 k-points) to 17 s (50 k-points, bands at 52 k-points) on 4 vCPUs (Intel Xeon), summing to 38 s.", "Our DFT code, HSE06 single point with band energies (6 atoms, 50 k-points, bands at 1 k-point): 1.7 min on 16 vCPUs (Intel Xeon).", "Our DFT code, r²SCAN DFPT Γ-point phonons, permittivity and Born charges with their ground state (6 atoms, 72 k-points, 72-point k-mesh for the field's response in a reduced basis, 400-point k-mesh for the sum of the electric susceptibility): 3.1 min on 16 vCPUs (Intel Xeon).", "pydefect, finite-size charge corrections, 25 runs: 2 to 3 s each on 4 vCPUs, summing to 60 s.", "Its runs, timed or not, include those on the perfect crystal, and the semilocal search for the defect's structures."]}}